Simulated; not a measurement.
{"formula": "Rb2HgF4", "space_group": "I4/mmm", "property": "phonon spectrum", "method": {"name": "harmonic phonons by finite displacements in r²SCAN", "program": "Our DFT code for the forces and phonopy 4.13 for the interpolation, with our own scripts for the force constants and sums", "known_error": "In our tests of r²SCAN, 11 of 136 crystals with a measured structure had an imaginary mode, and in 7 crystals whose lowest mode was at 20i to 73i cm⁻¹, VASP's lay within 9 cm⁻¹ of it."}, "notes": ["The force constants are from frozen waves at 10 distinct wavevectors, on a superlattice that is at least 12 Å across.", "The LO–TO splitting is from Born charges and ε∞ found by perturbation theory in our DFT code with r²SCAN.", "The optical frequencies at Γ are without the shift of the longitudinal modes.", "The zone's boundary is listed only where a wave doubles the cell.", "The dispersion's lines are in the reciprocal axes of the conventional cell, and run from Γ up to the wave that doubles the primitive cell. A point with * is interpolated, which is least sure for the lowest branches, and can make a real mode imaginary. At ζ = 0 the longitudinal modes have their shift for that direction.", "A negative frequency is an imaginary one.", "Wavevectors q are in the reciprocal axes of the conventional cell.", "The values leave out spin–orbit coupling.", "The remaining notes are on the crystal's structure and ground state.", "A real form can lie above another if it is made at high pressure or temperature. DFT can also misrank two forms, as r²SCAN puts rutile above anatase, and hcp Co above bcc.", "The gap of a halide in r²SCAN is typically 25 to 35% too narrow, by our tests.", "With spin–orbit coupling a gap in r²SCAN is usually too narrow, so it needn't be nearer the real one than the gap without."], "caution": "Some of these results are doubtful; see the notes after them.", "structure": {"cell": {"a": 4.582, "c": 13.748}, "sites": [["Rb", "4e", 0, 0, 0.3594], ["Hg", "2a", 0, 0, 0], ["F", "4c", 0, 0.5, 0], ["F", "4e", 0, 0, 0.1631]], "relaxed_in": "r²SCAN", "starting_structure": "a calculated one from the Materials Project"}, "values": {"has_imaginary_modes": true, "most_imaginary_frequency_cm-1": -60, "most_imaginary_at": "q = (1/2, 1/2, 0)", "highest_frequency_cm-1": 453, "optical_frequencies_at_gamma_cm-1": [-15, -15, 32, 32, 78, 78, 81, 81, 97, 102, 102, 102, 114, 148, 335, 339, 379, 379], "highest_longitudinal_frequency_at_gamma_cm-1": 424, "frequencies_at_zone_boundary_cm-1": {"q = (1/2, 1/2, 0)": [-60, -46, 6, 26, 48, 56, 67, 85, 85, 97, 98, 108, 128, 139, 141, 148, 157, 234, 248, 343, 453], "q = (1/2, 0, 1/2)": [-9, 23, 39, 39, 45, 62, 66, 69, 81, 82, 90, 102, 104, 116, 129, 154, 171, 243, 349, 379, 423], "q = (0, 0, 1)": [17, 17, 22, 22, 31, 31, 59, 59, 66, 88, 91, 91, 96, 97, 101, 101, 184, 370, 376, 379, 379]}, "dispersion_cm-1": {"(ζ, 0, 0)": {"ζ = 0": [-15, 0, 0, 0, 32, 32, 49, 78, 78, 81, 82, 97, 102, 102, 114, 148, 178, 335, 339, 379, 424], "ζ = 1/4*": [-4, 19, 25, 27, 37, 53, 67, 67, 74, 79, 95, 101, 103, 113, 117, 148, 171, 299, 340, 379, 423], "ζ = 1/2": [-16, 23, 40, 44, 44, 62, 65, 67, 76, 81, 97, 102, 104, 117, 126, 158, 163, 248, 347, 379, 423], "ζ = 3/4*": [23, 30, 31, 32, 45, 46, 57, 62, 69, 89, 92, 101, 102, 104, 108, 137, 174, 279, 362, 378, 425], "ζ = 1": [17, 17, 22, 22, 31, 31, 59, 59, 66, 88, 91, 91, 96, 97, 101, 101, 184, 370, 376, 379, 379]}, "(ζ, ζ, 0)": {"ζ = 0": [-15, 0, 0, 0, 32, 32, 49, 78, 78, 81, 82, 97, 102, 102, 114, 148, 178, 335, 339, 379, 424], "ζ = 1/8*": [-16, 16, 21, 29, 35, 39, 60, 69, 75, 86, 88, 99, 103, 108, 114, 147, 176, 316, 339, 366, 433], "ζ = 1/4": [-28, -20, 20, 48, 48, 53, 55, 77, 77, 82, 103, 104, 113, 114, 123, 142, 170, 281, 327, 341, 445], "ζ = 3/8*": [-46, -42, -18, 36, 51, 63, 63, 75, 83, 92, 100, 109, 132, 132, 133, 135, 163, 249, 276, 343, 452], "ζ = 1/2": [-60, -46, 6, 26, 48, 56, 67, 85, 85, 97, 98, 108, 128, 139, 141, 148, 157, 234, 248, 343, 453]}, "(0, 0, ζ)": {"ζ = 0": [-15, -15, 0, 0, 0, 32, 32, 78, 78, 81, 81, 97, 102, 102, 110, 114, 180, 335, 379, 379, 404], "ζ = 1/4*": [-13, -13, 8, 8, 22, 31, 31, 73, 73, 85, 85, 97, 102, 102, 103, 116, 181, 338, 379, 379, 402], "ζ = 1/2": [-1, -1, 17, 17, 30, 30, 43, 67, 67, 88, 88, 93, 96, 101, 101, 113, 183, 347, 379, 379, 396], "ζ = 3/4*": [13, 13, 22, 22, 30, 30, 60, 62, 62, 86, 91, 91, 96, 101, 101, 105, 184, 359, 379, 379, 386], "ζ = 1": [17, 17, 22, 22, 31, 31, 59, 59, 66, 88, 91, 91, 96, 97, 101, 101, 184, 370, 376, 379, 379]}}, "density_of_states": {"bin_width_cm-1": 25, "percent_of_modes": [5, 11, 17, 15, 13, 7, 5, 1, 0, 2, 2, 1, 1, 4, 3, 1, 1, 3, 1], "percent_imaginary": 6.0}, "mean_frequency_cm-1": null, "zero_point_energy_meV_per_atom": null, "vibrational_entropy_J_per_K_mol_atoms": null, "isochoric_heat_capacity_J_per_K_mol_atoms": null}, "ground_state": {"method": "r²SCAN", "program": "our DFT code", "energy_above_hull_meV_per_atom": 6, "magnetic_order": "none"}, "notes_on_the_results": {"notes": ["There are imaginary modes at 9 of the 10 wavevectors that were calculated. The lowest calculated mode is 60i cm⁻¹ at q = (1/2, 1/2, 0). It has 77% of its kinetic energy on F and 23% on Rb, and moves the atoms mostly perpendicular to c. F moves furthest. So the crystal would distort at 0 K, unless zero-point motion prevents it. Heat can make such a structure stable, which harmonic phonons can't show.", "The sums over the modes don't count as values, since they need every mode to be real. With every imaginary mode, which is 6.0% of all, taken as a real one of the same size, the sums over the zone give a mean frequency of 132 cm⁻¹, a zero-point energy of 24.5 meV per atom, and at 298 K an entropy of 46.0 and a heat capacity of 23.6 J/(K·mol of atoms). The lowest gap in the spectrum runs from 184 to 230 cm⁻¹.", "The remaining notes are on the crystal's structure and ground state.", "The crystal lies 6 meV per atom above another structure of this formula, one from our own calculations in space group Cmce."]}, "run_times": {"this_property": ["Our DFT code, r²SCAN single point, 9 runs (7 atoms, 256 k-points): 9 to 26 s each on 4 vCPUs (AMD EPYC), summing to 2.9 min.", "Our DFT code, r²SCAN single point, 40 runs: from 7 s (14 atoms, 128 k-points) to 27 s (28 atoms, 64 k-points) on 16 vCPUs (AMD EPYC), summing to 12 min.", "Our DFT code, r²SCAN DFPT permittivity and Born charges with their ground state (7 atoms, 75 k-points, further k-points of its own for the field's response): 13 s on 4 vCPUs (AMD EPYC).", "phonopy, phonon spectrum and thermal properties from given force constants (7 atoms): 2 s on 4 vCPUs (AMD EPYC).", "phonopy, phonon density of states from given force constants (7 atoms): 2 s on 4 vCPUs (AMD EPYC).", "phonopy, phonon dispersion from given force constants (7 atoms): 2 s on 4 vCPUs (AMD EPYC).", "Together these used 3.4 vCPU-hours."]}}